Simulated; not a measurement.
{"formula": "FeO", "space_group": "C2/m", "property": "relaxed structure and ground state", "method": {"name": "r²SCAN+D4", "program": "dft", "in_general": "The crystal is relaxed with density functional theory in a plane-wave PAW code, using r²SCAN+D4, with spin. That is r²SCAN, a meta-GGA functional, with the D4 correction for dispersion forces. DFT starts from a learned potential's guess (PET-MAD or PET-OMat) where that lies near the starting structure, and from the starting structure too where the guess goes far. A few collinear magnetic orders are tried wherever a moment survives, and the relaxation keeps the starting symmetry unless such an order lowers it. All this is at 0 K, for perfectly ordered crystals, without zero-point energy, spin–orbit coupling or a Hubbard U. D4 adds an attraction between pairs of atoms, whose strength goes by their elements, their numbers of neighbours and their estimated charges, and a term for triples. For many elements the pairs' strength can change abruptly with the number of neighbours, which put steps of up to 40 meV per atom in the energies of their measured crystals as we scaled the cells. Such steps turned up with Be, Na, Mg, K, Ca, Cr, Mn, Fe, Co, Ni, Rb, Sr, Tc, Ru, Pd, In, Sn, Cs, Ba, Eu, Re, Os, Tl and Pb, though seldom with some of them. Smaller ones, of up to about 7 meV per atom, also turned up with some of the other elements, most often Mo and W.", "caveats": ["Real wüstite lacks some of its Fe. This is ideal FeO, starting from the slightly rhombohedral cell that was measured at 10 K."]}, "notes": ["The dispersion term of r²SCAN+D4 can change abruptly with an atom's number of neighbours. As we scaled measured crystals' cells, this put steps of up to 39 meV per atom in the energies of some with Fe. We didn't check this crystal or its elements' references for such a step. One could make its cell and energy wrong."], "structure": {"cell": {"a": 5.044, "b": 3.019, "c": 3.047, "beta": 121.68}, "sites": [["Fe", "2a", 0, 0, 0], ["O", "2d", 0, 0.5, 0.5]], "relaxed_in": "r²SCAN+D4", "starting_structure": "a measured one from the Crystallography Open Database", "before_relaxation": {"space_group": "R-3m", "cell": {"a": 3.037, "c": 7.553}, "sites": [["Fe", "3a", 0, 0, 0], ["O", "3b", 0, 0, 0.5]]}}, "values": {"volume_Å3_per_atom": 9.87, "density_g_per_cm3": 6.04, "formation_energy_eV_per_atom": -1.287, "band_gap_eV": 0.33, "least_direct_gap_eV": 0.67, "magnetic_order": "antiferromagnetic", "net_spin_moment_μB_per_formula_unit": 0.0, "largest_atomic_spin_moment_μB": 3.41}, "measured": ["Measured at 10 K, in space group R-3m: a = 3.037 Å and c = 7.553 Å (Fjellvåg et al., American Mineralogist 87, 347, 2002; COD 9002669). The relaxed volume is 1.8% smaller. The relaxed crystal is less symmetric than the measured one: its cell's shape differs by strains of up to 3.9%."], "notes_on_the_results": {"notes": ["Relaxed FeO: space group C2/m, 2 atoms in the primitive cell, 9.87 Å³ per atom, 6.04 g/cm³", "The crystal began in space group R-3m with 2 atoms in the primitive cell, and lost some of that symmetry.", "Neighbours: Fe has 6 O (4 at 2.14 and 2 at 2.16 Å) [FeO₆ octahedron, angles 86 to 94°]. O has 6 Fe (4 at 2.14 and 2 at 2.16 Å). The shortest Fe–Fe distance is 2.94 Å.", "Formation energy: −1.287 eV per atom, from ferromagnetic bcc Fe (space group Im-3m) and O₂ molecules.", "Magnetism: antiferromagnetic, with no net moment. Spins are parallel out to 3.02 Å, and opposed in all of the Fe–Fe pairs at 3.05 Å and in all at 3.14 Å. The spins form alternating (001) layers, 2.6 Å apart. The pairs that O bridges at over 140° are Fe–O–Fe at 4.29 Å (180°) and 4.31 Å (180°), all opposed. The moments within atomic spheres, whose radii are about 0.4 of each atom's shortest bond and so grow with it, are Fe ±3.41 μB.", "This is the lowest state found from 11 collinear starts. On the structure relaxed from parallel spins, rougher runs with fewer k-points give the states these energies in meV per Fe, by the share of Fe–Fe pairs that are opposed: parallel, 0; 1/6 at 3.01 Å, 1/3 at 3.05 Å and half at 4.28 Å, +46; half at 3.01 Å, none at 3.05 Å and half at 4.28 Å, +54; this order (1/3 at 3.01 Å, 2/3 at 3.05 Å and all at 4.28 Å), +76. With each relaxed and with the full k-points, this state lies 2.1 meV per Fe below parallel spins. The list leaves out further states, from +93 up.", "This order ends lower than in the list, after a relaxation that strains the crystal by up to 4.4%.", "Band gap (r²SCAN+D4): 0.33 eV, indirect. The least direct gap is 0.67 eV. That is in the zone of the magnetic cell, which is twice as large as the crystal's primitive cell and folds its bands."]}, "run_times": {"this_calculation": ["r²SCAN+D4 single point, 14 runs: from 1 s (2 atoms, 10×10×10 k-mesh, light settings) to 38 s (8 atoms, 256 k-points, spin-polarised, light settings) on 4 vCPUs, summing to 2.6 min.", "r²SCAN+D4 relaxation (2 atoms, 16×16×16 k-mesh, spin-polarised, 22 steps): 12 min on 4 vCPUs (Intel Xeon).", "r²SCAN+D4 relaxation, 8 runs (spin-polarised): from 2.3 min (4 atoms, 1,014 k-points, 20 steps) to 16 min (8 atoms, 507 k-points, 37 steps) on 16 vCPUs, summing to 48 min.", "r²SCAN+D4 relaxation, with its SCF unconverged, 2 runs (spin-polarised): 41 s (4 atoms, 1,014 k-points, 4 steps) and 3.0 min (8 atoms, 432 k-points, 5 steps) on 16 vCPUs (Intel Xeon).", "r²SCAN+D4 relaxation, unconverged, 2 runs (spin-polarised): 1.7 min (4 atoms, 864 k-points, 31 steps) and 27 min (8 atoms, 432 k-points, 30 steps) on 16 vCPUs (Intel Xeon).", "r²SCAN+D4 single point with band energies, 6 runs (4 atoms, 1,014 k-points, spin-polarised): from 7 s to 25 s (both of those: bands at 796 k-points) on 16 vCPUs, summing to 78 s.", "Together these used 23 vCPU-hours."]}}